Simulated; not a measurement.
{"material": "amorphous La₂Si₂O₇", "defect": "Si in place of O", "method": "These results are calculated by density functional theory, in the hybrid HSE06 unless a key names another functional. The film is modelled by 6 periodic cells, with no surface, which were chosen from 8 for a low energy, a wide gap and few dangling bonds. First the learned potential PET-MAD-S 1.6 quenched them from the melt at about 70 K/ps, with springs to keep hot anions from pairing. r²SCAN then aged each by keeping whichever of over 100 local disturbances lowered it, and r²SCAN+rVV10 relaxed it to zero stress. Plain r²SCAN then relaxed its atoms once more. Each site is a random O atom of a cell. The film only relaxes about the defect, and isn't melted or annealed with it, so an impurity that was there during growth may be bonded otherwise. Our plane-wave PAW DFT code relaxed each charge at fixed volume and spin, first in r²SCAN (500 eV) from distorted starts and from the neighbouring charges' structures, and then in HSE06 (450 eV) from the best of those, at Γ. Spin–orbit coupling and zero-point motion are left out. Charged cells have Kumagai and Oba's correction, and vertical levels that of Gake et al., both in our own code, with the film's dielectric constants from perturbation theory in r²SCAN, at Γ in one to three of its cells.", "known_error": "In our tests, mostly on vacancies, H and main-group guests in oxides and nitrides, a site's thermodynamic level in HSE06 moved by 0.05 eV in VASP at the same structures (root mean square), by 0.2 in a cell four times as large, and by 0.2 with 60% more starts, which moved a mean of six sites by 0.1. Most hardly moved, and a few by 1 eV or more. Those starts moved HSE06's vertical levels by 0.4 eV, and formation energies in both HSE06 and r²SCAN by 0.2, apart from two sites in Si₃N₄. Where we compared them, HSE06's gaps of such cells lay from about 1.5 eV under measured ones (SiO₂ and AlN) to about 1 over (Nb₂O₅), so whether a level near an edge is in a real film's gap isn't settled.", "check_against_measurements": "In HSE06, eleven vertical levels in amorphous oxides were 0.9 eV from measured absorption, photoemission and detrapping energies (root mean square), which misses our bar of 0.6, though an absorption also has the attraction that these leave out. The error in a change was 1.2 eV, against 2.1 for predicting none. HSE06's thermodynamic levels in two silicate glasses failed against redox potentials in melts: under 80% of pairs were in order, and changes were worse than predicting none. A melt compensates each charge and these cells don't, and the errors follow the defect's charge, by about 1 eV for each unit.", "definitions": "A level is the Fermi level at which two relaxed charges are equal in energy, whatever barrier lies between them. A vertical level keeps the atoms of its first charge, and has no attraction between electron and hole. Each method's edges are its own highest filled and lowest empty levels of the same cell with nothing added. They can be tail states, and they and the film's own traps can lie on the miscoordinated atoms that a fast quench leaves. U is the level at which a charge gains an electron less that at which it loses one. It is given only at sites where every carrier is on or beside the defect, so its mean needn't be the difference of the mean levels. A carrier counts as spread if under about half of it lies in a sphere of 15 atoms' volume. So small a cell can't hold a shallow, hydrogen-like state. A state with no unpaired electron is spin-restricted. Each method has its own state of each charge, which is the lowest that it found, except that one with a spread carrier has to be 0.7 eV lower to count, and one with a carrier trapped elsewhere 0.5 eV. Charges that weren't tried can be lower, as the film itself can trap further carriers. A bond is any contact within 0.45 Å of the covalent radii's sum that no third atom bridges at over 80°. Formation energies have the Fermi level at the method's own valence edge, and exchange atoms with Si and O₂ molecules. They leave out what the glass itself gained, where undoing the defect shows a gain. An atom's spin or share is that in its Voronoi cell.", "charges_tried": ["+2", "+1", "0", "−1", "−2"], "site": "3 of 6", "place_angstrom": [6.45, 3.23, 8.85], "bonds_of_the_O_that_was_there_in_r2scan": "Si at 1.62, La at 2.40, La at 2.46 Å", "the_host_cells_atoms_by_number_of_bonds_in_r2scan": {"La": {"6": 5, "7": 5, "8": 8, "9": 2}, "O": {"2": 6, "3": 41, "4": 23}, "Si": {"4": 20}}, "structure_before_relaxing_made_from_the_r2scan_host": {"lattice_angstrom": [[11.81, 0.289, 0.08], [0.31, 12.136, 0.123], [0.08, 0.119, 11.095]], "positions_angstrom": {"La1": [2.9, 0.61, 9.01], "La2": [9.07, 11.28, 7.89], "La3": [2.31, 6.81, 6.13], "La4": [4.66, 9.2, 4.37], "La5": [11.25, 7.56, 8.66], "La6": [0.6, 5.82, 1.47], "La7": [6.81, 10.69, 10.8], "La8": [9.57, 10.45, 2.65], "La9": [7.9, 5.48, 3.85], "La10": [0.97, 10.53, 6.26], "La11": [8.56, 6.99, 11.6], "La12": [9.14, 1.71, 4.58], "La13": [5.06, 5.18, 8.79], "La14": [9.19, 1.2, 11.03], "La15": [0.87, 11.96, 1.95], "La16": [0.75, 3.51, 7.18], "La17": [2.43, 9.13, 9.3], "La18": [5.68, 0.38, 2.59], "La19": [8.43, 3.97, 7.58], "La20": [3.41, 3.12, 1.04], "O21": [3.61, 7.03, 4.22], "O22": [7.1, 0.71, 9.63], "O23": [8.94, 7.86, 9.38], "O24": [3.94, 8.6, 0.26], "O25": [1.64, 11.87, 4.22], "O26": [6.65, 7.6, 4.76], "O27": [5.0, 1.09, 6.69], "O28": [6.82, 0.6, 4.6], "O29": [8.92, 9.14, 4.76], "O30": [3.34, 6.92, 8.65], "O31": [2.51, 10.79, 0.04], "O32": [4.67, 9.29, 6.69], "O33": [6.91, 8.97, 8.21], "O34": [2.03, 9.01, 4.79], "O35": [6.86, 9.89, 3.4], "O36": [3.17, 5.23, 2.19], "O37": [11.98, 10.16, 3.12], "O38": [2.94, 4.69, 10.07], "O39": [4.77, 1.83, 10.42], "O40": [10.56, 5.8, 10.9], "O41": [9.24, 3.58, 9.91], "O42": [4.37, 11.6, 4.32], "O43": [10.91, 11.25, 0.69], "O44": [5.34, 5.19, 3.84], "O45": [10.7, 5.78, 3.21], "O46": [1.29, 7.5, 2.7], "O47": [10.44, 9.49, 6.88], "O48": [10.03, 0.85, 8.82], "O49": [5.5, 2.84, 2.14], "O50": [9.65, 4.89, 5.37], "O51": [5.05, 7.22, 2.17], "O52": [1.03, 3.55, 1.19], "O53": [6.73, 11.1, 6.85], "O54": [10.39, 2.67, 6.82], "O55": [5.1, 10.7, 8.98], "O56": [7.32, 4.92, 1.54], "O57": [7.09, 2.51, 0.25], "O58": [8.72, 7.52, 6.82], "O59": [2.34, 10.97, 8.01], "O60": [1.3, 5.56, 8.09], "O61": [10.83, 12.27, 6.54], "O62": [1.3, 6.91, 10.31], "O63": [0.58, 4.98, 5.29], "O64": [9.18, 10.7, 10.1], "O65": [11.88, 3.7, 9.9], "O66": [11.14, 1.9, 0.81], "O67": [4.91, 10.83, 1.3], "O68": [2.7, 1.45, 5.34], "O69": [0.65, 1.19, 7.76], "O70": [4.4, 5.44, 6.44], "O71": [7.17, 6.17, 8.38], "O72": [11.66, 9.65, 9.78], "O73": [9.96, 8.83, 0.77], "O74": [7.87, 11.76, 1.43], "O75": [10.86, 7.32, 5.41], "O76": [6.65, 8.42, 11.42], "O77": [1.23, 8.38, 7.42], "O78": [2.95, 1.18, 2.58], "O79": [3.14, 2.72, 7.54], "O80": [4.57, 3.16, 5.2], "O81": [2.78, 9.71, 2.43], "O82": [7.78, 1.22, 6.79], "O83": [5.24, 6.3, 10.8], "O84": [10.06, 0.36, 3.17], "O85": [8.05, 2.83, 2.81], "O86": [6.83, 4.41, 5.77], "O87": [8.32, 7.65, 2.77], "O88": [1.84, 1.67, 10.84], "O89": [10.46, 5.19, 8.32], "Si90": [5.71, 10.0, 7.66], "Si91": [2.77, 0.45, 4.03], "Si92": [7.58, 8.55, 3.9], "Si93": [3.86, 2.16, 6.22], "Si94": [6.98, 3.34, 1.68], "Si95": [10.54, 10.11, 10.84], "Si96": [2.23, 5.96, 9.38], "Si97": [3.55, 10.04, 1.01], "Si98": [6.31, 2.08, 9.98], "Si99": [10.89, 1.29, 7.54], "Si100": [7.85, 7.6, 8.21], "Si101": [5.18, 7.51, 0.56], "Si102": [0.5, 2.51, 0.08], "Si103": [10.47, 4.58, 9.84], "Si104": [1.49, 8.96, 3.25], "Si105": [4.2, 6.11, 3.05], "Si106": [10.94, 5.74, 4.8], "Si107": [9.76, 8.39, 5.94], "Si108": [5.27, 4.61, 5.38], "Si109": [6.45, 0.54, 6.17], "Si110": [6.45, 3.23, 8.85]}}, "gap_in_hse06_ev": 5.94, "gap_in_r2scan_ev": 4.68, "levels": [{"charges": "+2/+1", "above_valence_edge_in_hse06_ev": 4.25, "below_conduction_edge_in_hse06_ev": 1.69, "above_valence_edge_in_r2scan_ev": 3.43}, {"charges": "+1/0", "above_valence_edge_in_hse06_ev": 3.62, "below_conduction_edge_in_hse06_ev": 2.32, "above_valence_edge_in_r2scan_ev": 2.79}, {"charges": "0/−1", "above_valence_edge_in_hse06_ev": 4.87, "below_conduction_edge_in_hse06_ev": 1.07, "above_valence_edge_in_r2scan_ev": 4.01}, {"charges": "−1/−2", "above_valence_edge_in_hse06_ev": 4.55, "below_conduction_edge_in_hse06_ev": 1.39, "above_valence_edge_in_r2scan_ev": 3.77}, {"charges": "+2/0", "above_valence_edge_in_hse06_ev": 3.93, "below_conduction_edge_in_hse06_ev": 2.01, "above_valence_edge_in_r2scan_ev": 3.11}, {"charges": "0/−2", "above_valence_edge_in_hse06_ev": 4.71, "below_conduction_edge_in_hse06_ev": 1.23, "above_valence_edge_in_r2scan_ev": 3.89}], "vertical_levels": [{"from_charge": "+1", "to_charge": "+2", "above_valence_edge_in_hse06_ev": 1.7, "below_conduction_edge_in_hse06_ev": 4.24}, {"from_charge": "+1", "to_charge": "0", "above_valence_edge_in_hse06_ev": 4.8, "below_conduction_edge_in_hse06_ev": 1.14}, {"from_charge": "0", "to_charge": "+1", "above_valence_edge_in_hse06_ev": 2.41, "below_conduction_edge_in_hse06_ev": 3.52}, {"from_charge": "−1", "to_charge": "0", "above_valence_edge_in_hse06_ev": 2.81, "below_conduction_edge_in_hse06_ev": 3.13}, {"from_charge": "−1", "to_charge": "−2", "above_valence_edge_in_hse06_ev": 5.48, "below_conduction_edge_in_hse06_ev": 0.46}, {"from_charge": "−2", "to_charge": "−1", "above_valence_edge_in_hse06_ev": 3.6, "below_conduction_edge_in_hse06_ev": 2.34}], "u_by_charge_in_hse06_ev": {"+1": -0.63, "0": 1.25, "−1": -0.32}, "states_in_hse06": [{"charge": "+2", "unpaired_electrons": 0, "carriers": "on or beside the defect", "lowest_of_the_charges_tried_at_fermi_levels": "below 3.93 eV", "formation_energy_in_r2scan_ev": 1.1, "correction_included_in_hse06_ev": 0.6, "bonds_of_the_added_Si": "O at 1.72, O at 1.75, Si at 2.41, La at 3.07 Å", "new_bonds_between_anions": ["O48–Si110 at 1.75 Å", "O82–Si110 at 1.72 Å"], "unpaired_electrons_tried_in_either_method": [0, 2], "starts": {"HSE06": 1, "r²SCAN": 17}, "largest_force_ev_per_angstrom": 0.012, "relaxed_positions_of_atoms_that_moved_over_0.15_angstrom": {"La1": [3.25, 0.68, 9.18], "La2": [9.2, 10.53, 7.83], "La3": [2.59, 7.1, 6.35], "La4": [4.64, 9.37, 4.34], "La5": [11.39, 7.63, 8.78], "La7": [6.7, 10.57, 10.98], "La9": [7.58, 5.72, 3.85], "La10": [1.1, 10.76, 6.46], "La12": [9.15, 1.8, 4.4], "La13": [5.04, 5.06, 8.92], "La14": [9.24, 1.39, 11.5], "La17": [2.82, 9.24, 9.28], "La19": [8.64, 4.4, 7.28], "La20": [3.46, 3.29, 1.03], "O21": [3.6, 7.19, 4.25], "O22": [5.38, 0.62, 10.88], "O23": [8.94, 7.94, 9.21], "O24": [3.97, 8.44, 0.37], "O26": [6.54, 7.79, 4.71], "O27": [4.78, 0.86, 6.78], "O28": [6.87, 0.68, 4.9], "O29": [8.9, 9.1, 4.92], "O30": [3.5, 6.93, 8.75], "O31": [2.68, 10.7, 0.18], "O32": [4.35, 8.9, 6.82], "O33": [6.92, 8.76, 7.86], "O34": [1.91, 9.13, 4.93], "O35": [6.98, 10.11, 3.5], "O39": [4.96, 2.84, 9.76], "O40": [10.65, 5.96, 10.77], "O41": [9.25, 3.74, 9.91], "O42": [4.38, 11.76, 4.35], "O43": [10.79, 11.33, 0.58], "O44": [5.14, 5.14, 3.97], "O45": [10.77, 5.43, 2.85], "O46": [1.04, 7.43, 3.02], "O47": [10.59, 8.88, 6.8], "O48": [9.3, 1.09, 8.69], "O50": [9.38, 4.5, 4.86], "O51": [5.16, 7.09, 2.26], "O53": [6.17, 10.67, 6.36], "O54": [10.1, 2.56, 6.6], "O55": [5.19, 10.36, 8.94], "O57": [7.05, 2.63, 0.15], "O58": [8.63, 7.11, 6.71], "O59": [2.54, 11.22, 8.11], "O60": [1.39, 5.68, 8.06], "O61": [10.59, 12.06, 6.69], "O62": [1.39, 7.1, 10.3], "O63": [0.22, 4.5, 5.22], "O64": [8.83, 10.87, 10.08], "O66": [11.34, 1.87, 0.75], "O67": [4.95, 10.47, 1.71], "O68": [2.63, 1.61, 5.22], "O69": [0.18, 1.15, 7.86], "O70": [4.28, 5.35, 6.57], "O71": [7.19, 6.05, 8.55], "O72": [11.08, 9.97, 9.37], "O73": [9.83, 8.94, 0.61], "O75": [10.47, 6.89, 4.96], "O76": [6.65, 8.23, 11.35], "O77": [1.38, 8.62, 7.64], "O79": [3.0, 2.57, 7.56], "O80": [4.74, 3.03, 5.44], "O81": [2.72, 9.49, 2.53], "O82": [7.2, 0.25, 7.49], "O83": [5.19, 6.06, 10.97], "O84": [10.08, 0.45, 2.96], "O85": [8.1, 2.48, 2.46], "O86": [6.77, 4.63, 5.84], "O87": [8.29, 7.82, 2.78], "O88": [2.03, 1.82, 10.75], "O89": [10.63, 5.23, 8.26], "Si90": [5.57, 9.65, 7.54], "Si92": [7.58, 8.71, 3.94], "Si95": [10.25, 10.3, 10.71], "Si97": [3.57, 9.83, 1.19], "Si98": [6.19, 1.87, 10.2], "Si99": [10.48, 1.27, 7.51], "Si100": [7.84, 7.44, 8.14], "Si101": [5.2, 7.32, 0.63], "Si102": [0.64, 2.56, 0.04], "Si104": [1.38, 8.91, 3.41], "Si106": [10.77, 5.33, 4.45], "Si107": [9.72, 7.98, 5.81], "Si108": [5.19, 4.58, 5.51], "Si109": [6.14, 0.15, 6.22], "Si110": [7.69, 1.68, 8.33]}}, {"charge": "+1", "unpaired_electrons": 1, "carriers": "on or beside the defect", "formation_energy_in_r2scan_ev": 4.53, "correction_included_in_hse06_ev": 0.21, "bonds_of_the_added_Si": "O at 1.75, Si at 2.35, La at 3.10, La at 3.42 Å", "new_bonds_between_anions": ["O82–Si110 at 1.75 Å"], "atoms_with_most_spin": [{"atom": "Si110", "spin": 0.61}], "other_minima": [{"uncorrected_energy_over_this_in_hse06_ev": 0.66, "unpaired_electrons": 1}], "unpaired_electrons_tried_in_either_method": [1, 3], "starts": {"HSE06": 2, "r²SCAN": 17}, "largest_force_ev_per_angstrom": 0.023, "relaxed_positions_of_atoms_that_moved_over_0.15_angstrom": {"La2": [9.34, 10.85, 7.95], "La3": [2.59, 6.9, 6.28], "La7": [6.6, 10.81, 10.83], "La11": [8.41, 7.04, 11.47], "La13": [5.08, 5.19, 8.99], "La15": [0.78, 11.94, 2.1], "La17": [2.71, 9.17, 9.21], "La19": [8.68, 4.33, 7.36], "O22": [5.23, 0.81, 11.06], "O23": [8.89, 8.02, 9.21], "O27": [4.71, 0.82, 6.72], "O28": [6.94, 0.57, 5.01], "O30": [3.47, 6.91, 8.75], "O31": [2.67, 10.81, -0.05], "O32": [4.29, 8.83, 6.73], "O33": [6.8, 8.64, 7.84], "O37": [11.86, 10.16, 3.26], "O38": [2.85, 4.91, 10.34], "O39": [5.08, 3.3, 10.36], "O40": [10.53, 5.94, 10.84], "O45": [10.84, 5.59, 3.05], "O47": [10.54, 9.2, 6.77], "O50": [9.75, 4.71, 5.19], "O53": [6.14, 10.61, 6.38], "O55": [5.06, 10.29, 8.88], "O57": [7.22, 2.43, 0.42], "O58": [8.79, 7.23, 6.72], "O62": [1.3, 7.13, 10.24], "O63": [0.62, 4.82, 5.26], "O64": [8.89, 10.93, 10.19], "O66": [11.24, 1.82, 0.71], "O67": [4.87, 10.61, 1.62], "O68": [2.73, 1.7, 5.16], "O70": [4.52, 5.39, 6.56], "O71": [7.3, 6.03, 8.48], "O72": [11.13, 9.89, 9.48], "O73": [9.78, 8.89, 0.68], "O75": [10.84, 7.14, 5.17], "O76": [6.63, 8.65, 11.56], "O78": [2.81, 1.1, 2.51], "O80": [4.89, 3.07, 5.45], "O81": [2.55, 9.78, 2.38], "O82": [7.02, 0.25, 7.67], "O83": [5.55, 6.5, 10.79], "O85": [8.03, 2.92, 2.99], "O86": [6.98, 4.58, 5.74], "O88": [1.97, 1.84, 10.72], "O89": [10.63, 5.26, 8.31], "Si90": [5.5, 9.57, 7.5], "Si95": [10.28, 10.22, 10.8], "Si98": [6.08, 2.05, 10.46], "Si100": [7.87, 7.47, 8.09], "Si106": [11.05, 5.56, 4.64], "Si107": [9.8, 8.15, 5.81], "Si109": [6.1, 0.08, 6.28], "Si110": [7.14, 1.84, 8.38]}}, {"charge": "0", "unpaired_electrons": 0, "carriers": "on or beside the defect", "lowest_of_the_charges_tried_at_fermi_levels": "above 3.93 eV and below 4.71 eV", "formation_energy_in_r2scan_ev": 7.32, "bonds_of_the_added_Si": "O at 1.82, Si at 2.31, La at 3.10, La at 3.18 Å", "new_bonds_between_anions": ["O82–Si110 at 1.82 Å"], "unpaired_electrons_tried_in_either_method": [0, 2], "starts": {"HSE06": 1, "r²SCAN": 23}, "largest_force_ev_per_angstrom": 0.014, "relaxed_positions_of_atoms_that_moved_over_0.15_angstrom": {"La2": [9.4, 11.05, 8.02], "La3": [2.57, 6.9, 6.29], "La7": [6.62, 10.9, 10.7], "La9": [8.0, 5.39, 3.73], "La11": [8.32, 7.03, 11.44], "La13": [5.07, 5.24, 9.0], "La14": [9.31, 1.2, 10.93], "La15": [0.79, 11.94, 2.12], "La18": [5.78, 0.26, 2.67], "La19": [8.65, 4.23, 7.41], "O22": [5.15, 0.84, 10.65], "O23": [8.83, 8.03, 9.23], "O25": [1.64, 11.93, 4.38], "O26": [6.51, 7.67, 4.73], "O27": [4.65, 0.79, 6.69], "O28": [6.94, 0.44, 5.1], "O29": [8.93, 8.95, 4.67], "O30": [3.41, 6.96, 8.79], "O32": [4.19, 8.74, 6.72], "O33": [6.64, 8.54, 7.9], "O37": [11.89, 10.16, 3.28], "O38": [2.87, 4.9, 10.31], "O39": [5.16, 3.4, 10.38], "O46": [1.22, 7.55, 2.56], "O47": [10.43, 9.31, 6.77], "O48": [10.45, 0.6, 8.92], "O49": [5.52, 2.66, 2.2], "O50": [9.77, 4.69, 5.26], "O53": [5.95, 10.5, 6.35], "O55": [4.91, 10.23, 8.89], "O57": [7.21, 2.33, 0.39], "O58": [8.72, 7.29, 6.74], "O62": [1.21, 7.06, 10.26], "O64": [9.01, 10.86, 10.24], "O66": [11.3, 1.8, 0.71], "O67": [4.88, 10.75, 1.5], "O68": [2.77, 1.77, 5.09], "O69": [0.79, 1.22, 7.62], "O70": [4.54, 5.4, 6.55], "O71": [7.32, 5.99, 8.5], "O72": [11.29, 9.78, 9.6], "O73": [9.81, 8.81, 0.74], "O75": [10.86, 7.15, 5.35], "O76": [6.62, 8.75, 11.58], "O78": [2.72, 1.1, 2.47], "O80": [4.96, 3.07, 5.45], "O81": [2.61, 9.81, 2.43], "O82": [6.82, -0.02, 7.77], "O83": [5.61, 6.58, 10.79], "O85": [8.01, 2.83, 2.99], "O86": [7.01, 4.6, 5.73], "O87": [8.17, 7.54, 2.69], "O88": [2.01, 1.88, 10.65], "Si90": [5.36, 9.48, 7.53], "Si95": [10.37, 10.13, 10.86], "Si98": [6.12, 2.1, 10.27], "Si100": [7.82, 7.46, 8.11], "Si101": [5.22, 7.7, 0.64], "Si106": [11.04, 5.6, 4.72], "Si107": [9.75, 8.2, 5.85], "Si108": [5.42, 4.63, 5.46], "Si109": [6.01, -0.04, 6.33], "Si110": [7.4, 1.58, 8.42]}}, {"charge": "−1", "unpaired_electrons": 1, "carriers": "on or beside the defect", "formation_energy_in_r2scan_ev": 11.33, "correction_included_in_hse06_ev": -0.01, "bonds_of_the_added_Si": "Si at 2.19, La at 2.87, La at 3.19, La at 3.24, La at 3.52 Å", "atoms_with_most_spin": [{"atom": "Si110", "spin": 0.63}], "unpaired_electrons_tried_in_either_method": [1], "starts": {"HSE06": 1, "r²SCAN": 16}, "largest_force_ev_per_angstrom": 0.042, "relaxed_positions_of_atoms_that_moved_over_0.15_angstrom": {"La1": [3.54, 0.47, 9.22], "La2": [9.24, 11.38, 7.94], "La3": [1.78, 7.02, 5.83], "La4": [4.74, 9.25, 4.22], "La5": [11.15, 7.74, 8.66], "La7": [7.06, 10.53, 10.96], "La8": [9.45, 10.76, 2.9], "La9": [7.56, 5.36, 3.91], "La10": [1.25, 10.91, 6.36], "La11": [8.45, 6.88, 11.5], "La12": [9.16, 1.85, 4.65], "La13": [5.08, 5.96, 8.42], "La14": [9.54, 1.17, 10.93], "La15": [0.87, 12.07, 2.13], "La16": [1.56, 3.57, 7.36], "La17": [2.2, 9.28, 9.45], "La18": [5.62, 0.43, 2.31], "La19": [8.43, 4.2, 7.67], "La20": [3.67, 3.84, 0.42], "O21": [3.58, 7.13, 4.34], "O22": [7.59, 0.59, 9.6], "O23": [8.83, 8.28, 9.34], "O24": [3.74, 8.5, 0.33], "O25": [1.78, 12.08, 4.36], "O26": [6.58, 7.6, 4.62], "O27": [5.19, 0.55, 6.24], "O28": [7.15, 0.12, 4.28], "O29": [9.0, 8.8, 4.58], "O30": [3.19, 7.29, 8.53], "O31": [2.73, 10.89, 0.06], "O32": [4.66, 9.56, 6.5], "O33": [6.51, 8.44, 7.97], "O34": [2.06, 9.24, 4.86], "O35": [7.1, 9.68, 3.09], "O36": [2.97, 5.4, 2.26], "O37": [11.9, 10.32, 3.34], "O38": [2.9, 4.79, 9.3], "O39": [5.43, 0.59, 10.96], "O40": [10.55, 5.73, 11.08], "O42": [4.45, 11.62, 4.09], "O43": [10.97, 11.22, 0.91], "O44": [5.03, 5.05, 3.96], "O45": [10.88, 5.56, 3.32], "O46": [1.05, 7.54, 3.16], "O47": [10.2, 9.39, 6.86], "O48": [10.41, 0.86, 8.75], "O49": [5.37, 2.9, 1.82], "O50": [9.42, 4.82, 5.31], "O52": [1.29, 3.76, 0.84], "O53": [7.06, 10.71, 6.68], "O54": [10.08, 2.72, 6.81], "O55": [5.54, 10.67, 8.89], "O56": [7.27, 4.85, 1.41], "O57": [7.37, 2.19, 0.49], "O58": [8.64, 7.34, 6.85], "O59": [2.5, 11.14, 8.24], "O60": [1.09, 5.91, 7.88], "O61": [10.89, 12.36, 6.42], "O63": [0.45, 4.73, 5.48], "O64": [9.41, 10.81, 10.16], "O65": [11.98, 3.86, 9.7], "O66": [11.65, 1.86, 0.49], "O67": [4.99, 10.44, 1.57], "O68": [3.21, 1.76, 4.85], "O69": [0.7, 1.43, 7.22], "O70": [3.7, 5.07, 6.38], "O71": [7.42, 6.17, 8.88], "O72": [11.68, 9.45, 10.22], "O73": [9.6, 8.96, 0.98], "O75": [10.85, 7.13, 5.58], "O76": [6.44, 8.16, 11.26], "O77": [1.03, 8.7, 7.45], "O78": [2.85, 0.97, 2.28], "O79": [3.47, 2.11, 7.4], "O80": [5.28, 3.03, 5.55], "O81": [2.57, 9.69, 2.4], "O82": [7.83, 0.96, 6.55], "O83": [4.72, 6.17, 10.86], "O84": [10.18, 0.72, 3.08], "O85": [7.71, 2.98, 3.08], "O86": [6.4, 5.2, 6.2], "O87": [8.23, 7.2, 2.69], "O88": [2.3, 2.14, 10.28], "O89": [10.25, 5.48, 8.5], "Si90": [5.83, 9.89, 7.52], "Si91": [2.91, 0.53, 3.82], "Si92": [7.65, 8.33, 3.7], "Si93": [4.28, 1.87, 6.05], "Si95": [10.5, 10.09, 11.11], "Si96": [2.13, 6.18, 9.12], "Si98": [6.53, 1.62, 10.28], "Si99": [10.93, 1.47, 7.35], "Si101": [4.95, 7.38, 0.58], "Si102": [0.85, 2.64, -0.23], "Si104": [1.36, 9.08, 3.4], "Si105": [4.04, 6.14, 3.17], "Si106": [10.87, 5.52, 4.92], "Si107": [9.67, 8.22, 5.93], "Si108": [5.02, 4.63, 5.57], "Si109": [6.69, 0.09, 5.83], "Si110": [5.71, 3.23, 9.05]}}, {"charge": "−2", "unpaired_electrons": 0, "lowest_of_the_charges_tried_at_fermi_levels": "above 4.71 eV", "formation_energy_in_r2scan_ev": 15.1, "correction_included_in_hse06_ev": 0.27, "bonds_of_the_added_Si": "Si at 2.15, La at 2.85, La at 3.15, La at 3.19, La at 3.25 Å", "unpaired_electrons_tried_in_either_method": [0], "starts": {"HSE06": 2, "r²SCAN": 11}, "largest_force_ev_per_angstrom": 0.018, "relaxed_positions_of_atoms_that_moved_over_0.15_angstrom": {"La1": [3.62, 0.56, 9.12], "La2": [9.23, 11.39, 7.95], "La3": [1.79, 7.05, 5.85], "La4": [4.74, 9.24, 4.19], "La5": [11.15, 7.75, 8.65], "La7": [7.03, 10.57, 10.92], "La8": [9.46, 10.76, 2.9], "La9": [7.56, 5.36, 3.94], "La10": [1.26, 10.96, 6.32], "La11": [8.45, 6.89, 11.5], "La12": [9.17, 1.87, 4.65], "La13": [5.08, 5.89, 8.47], "La14": [9.52, 1.17, 10.95], "La15": [0.86, 12.08, 2.1], "La16": [1.57, 3.58, 7.39], "La17": [2.22, 9.34, 9.39], "La18": [5.66, 0.45, 2.27], "La19": [8.33, 4.13, 7.77], "La20": [3.71, 3.8, 0.38], "O21": [3.57, 7.13, 4.33], "O22": [7.61, 0.64, 9.62], "O23": [8.84, 8.28, 9.33], "O24": [3.73, 8.51, 0.33], "O25": [1.81, 12.17, 4.34], "O26": [6.59, 7.61, 4.62], "O27": [5.2, 0.54, 6.12], "O28": [7.21, 0.11, 4.25], "O29": [9.01, 8.81, 4.58], "O30": [3.2, 7.3, 8.54], "O31": [2.76, 10.9, 0.0], "O32": [4.68, 9.56, 6.47], "O33": [6.53, 8.46, 7.97], "O34": [2.1, 9.27, 4.83], "O35": [7.11, 9.68, 3.08], "O36": [2.98, 5.39, 2.25], "O37": [11.9, 10.36, 3.38], "O38": [2.87, 4.82, 9.34], "O39": [5.46, 0.61, 10.97], "O40": [10.55, 5.73, 11.11], "O42": [4.44, 11.57, 4.0], "O43": [10.97, 11.21, 0.91], "O44": [5.04, 5.07, 3.98], "O45": [10.94, 5.56, 3.33], "O46": [1.06, 7.57, 3.11], "O47": [10.2, 9.41, 6.86], "O48": [10.39, 0.85, 8.76], "O49": [5.38, 2.92, 1.84], "O50": [9.44, 4.82, 5.3], "O52": [1.31, 3.75, 0.83], "O53": [7.07, 10.71, 6.64], "O54": [10.0, 2.72, 6.84], "O55": [5.55, 10.69, 8.85], "O57": [7.39, 2.17, 0.56], "O58": [8.64, 7.35, 6.84], "O59": [2.52, 11.17, 8.16], "O60": [1.09, 5.94, 7.89], "O61": [10.87, 12.37, 6.42], "O63": [0.46, 4.73, 5.52], "O64": [9.38, 10.8, 10.17], "O65": [11.96, 3.88, 9.69], "O66": [11.66, 1.86, 0.46], "O67": [5.0, 10.44, 1.52], "O68": [3.41, 1.83, 4.55], "O69": [0.64, 1.47, 7.2], "O70": [3.67, 5.08, 6.37], "O71": [7.42, 6.18, 8.89], "O72": [11.68, 9.51, 10.16], "O73": [9.67, 8.91, 0.96], "O75": [10.86, 7.14, 5.58], "O76": [6.44, 8.18, 11.26], "O77": [1.04, 8.72, 7.41], "O78": [2.83, 0.88, 2.14], "O79": [3.29, 1.99, 7.14], "O80": [5.31, 3.06, 5.57], "O81": [2.55, 9.74, 2.35], "O82": [7.83, 0.96, 6.53], "O83": [4.72, 6.17, 10.89], "O84": [10.17, 0.74, 3.05], "O85": [7.71, 3.01, 3.11], "O86": [6.39, 5.24, 6.23], "O87": [8.25, 7.2, 2.7], "O88": [2.27, 2.16, 10.19], "O89": [10.21, 5.5, 8.52], "Si90": [5.84, 9.89, 7.48], "Si91": [2.94, 0.52, 3.7], "Si92": [7.66, 8.33, 3.7], "Si93": [4.29, 1.87, 5.91], "Si95": [10.51, 10.08, 11.09], "Si96": [2.13, 6.22, 9.13], "Si98": [6.52, 1.7, 10.26], "Si99": [10.89, 1.48, 7.36], "Si101": [4.95, 7.4, 0.59], "Si102": [0.85, 2.65, -0.26], "Si104": [1.37, 9.11, 3.38], "Si105": [4.05, 6.14, 3.17], "Si106": [10.88, 5.52, 4.93], "Si107": [9.68, 8.22, 5.93], "Si108": [5.02, 4.65, 5.6], "Si109": [6.71, 0.08, 5.79], "Si110": [5.59, 3.14, 8.96]}}]}